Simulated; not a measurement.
{"formula": "ScAgAu2", "space_group": "Pmmn", "property": "Mössbauer parameters", "of": {"nucleus": "197Au"}, "method": {"name": "r²SCAN", "program": "dft", "known_error": "Those of linear gold(I) were 11 to 38% too small, and those of square-planar gold(III) up to 1.9 mm/s off, most of all where the measured one is near zero."}, "notes": ["Spin–orbit coupling is left out, which can move the gradients at and beside Au. In our tests it moved some heavy elements' by next to nothing, and Bi's in Bi₂Se₃ by over half.", "The line was fitted to shifts from −1.47 to +2.45 mm/s, so one outside that range may be further off."], "structure": {"origin_choice": 2, "cell": {"a": 4.802, "b": 6.103, "c": 4.92}, "sites": [["Sc", "2a", 0.25, 0.25, 0.177], ["Ag", "2b", 0.25, 0.75, 0.1832], ["Au", "4e", 0.25, 0.5021, 0.6827]], "relaxed_in": "r²SCAN", "starting_structure": "a calculated one from the Open Quantum Materials Database"}, "values": {"sites": {"Au": {"isomer_shift_mm_per_s": null, "quadrupole_splitting_mm_per_s": 0.39, "Vzz_1e21_V_per_m2": 3.65, "asymmetry": 0.17, "Vzz_axis": "at 29° to its shortest bond (to Sc)"}}}, "ground_state": {"method": "r²SCAN", "program": "dft", "energy_above_hull_meV_per_atom": 77, "magnetic_order": "none"}, "notes_on_the_results": {"notes": ["The parameters are for atoms at rest. Velocities are for the γ ray of 77.3 keV. The splitting has the sign of eQVzz, for the ground level's tabulated quadrupole moment Q of +547 mb (Stone, IAEA, INDC(NDS)-0833, 2021).", "At Au the isomer shift comes out as +4.01 mm/s.", "By Löwdin's projections in the DFT code, Au's d orbitals hold 9.68 electrons, and dxy + dx²−y² − (dxz + dyz)/2 − dz² is −0.01, with z along the axis of Vzz. These counts move charge from anions to cations, so they compare only between sites with like neighbours, and to about 0.03 electron. A positive imbalance makes Vzz more positive, but uneven p orbitals, which aren't counted, often outweigh it.", "The isomer shift is against a source in Pt, from the density at the nucleus by a straight line that is fitted to the measured shifts of 12 sites. It misses those by nearly a fifth of their range, so the shift isn't given as a value."]}, "run_times": {"this_property": ["r²SCAN single point with electric field gradients (8 atoms, 2,772 k-points): 69 s on 4 vCPUs (Intel Xeon).", "r²SCAN single point with electric field gradients on a coarser k-mesh as a check (8 atoms, 1,280 k-points): 2.7 min on 4 vCPUs (Intel Xeon).", "r²SCAN single point (8 atoms, 588 k-points): 19 s on 4 vCPUs (AMD EPYC).", "Together these used 17 vCPU-minutes."]}}